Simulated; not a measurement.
{"series": "A vacancy of O (3-fold in the interior), in a stack of monoclinic HfO₂(001) between TaN(001) electrodes, by its depth", "what_changes": "its depth", "about": "These values are gathered from the members' own records, and the series may have further members that aren't given here. A pair of members is compared in the methods that have both. The methods disagree on it if two put it in opposite orders, each by more than any stated margin, and it's otherwise too close to tell if one is within that margin. Signs are counted likewise. A percentage is null where the mean size is within the margin. Agreement between methods doesn't show that they're right.", "quantities": [{"quantity": "the formation energy at the electrode's Fermi level, with atoms from their elements, in eV", "methods_and_checks": ["Plane-wave PAW DFT, with waves that fade out about a cutoff of 510 eV and end at 561, a shifted 2×2×1 k-mesh and 0.2 eV of Gaussian smearing, extrapolated to none. The meta-GGA r²SCAN relaxed all the atoms, and so did the screened hybrid HSE06 for a defect that was put over 3.5 Å into the oxide. The other values, with the meta-GGA LAK's and the GGA PBEsol's, are single points on r²SCAN's structures. Each functional's last run had a search for lower electronic states, and a free spin unless a note says otherwise. A hybrid gives the oxide the widest gap of these, and is the least suited to the metal. Against 10 measured barriers for electrons, in stacks with stoichiometric interfaces, HSE06 was 1.34 eV off on average (42% of their size), mostly too low. That failed our check, as it did no better between like cases than predicting no change. Against 8 measured barriers for electrons, in stacks with oxidised interfaces, HSE06 was 0.80 eV off on average (25% of their size), mostly too low. That failed our check, as it did no better between like cases than predicting no change. A defect's shift of the barrier had the measured sign in 9 of 9 cases in HSE06, as a median over sites, though 7 of those medians were under 0.1 eV. No formation energy or size of a shift was checked. The cell is neutral, so any charge on the defect comes from the electrodes, whose Fermi level sets it. Every value is for this cell's 7.5 × 10¹³ defects per cm², with no correction to a lone defect. Inside the oxide that density favours smaller charges, lowers a positive defect's levels and raises a negative one's. No value has vibrations or temperature. The electrode has drawn O outwards, so that the oxide's outer layers are rebuilt and have O vacancies of their own. "], "members": [{"member": "2.0 Å from the electrode's outer plane at interface 1, where O132 had two Hf and one Ta", "note": "In r²SCAN N121 has left its own site and taken the O's, so the values include that move, and the vacancy is no longer at the place given. The clean oxide has filled states of its own in its gap, 0.5 eV under the Fermi level in r²SCAN.", "HSE06": 4.77, "LAK": 4.86, "r²SCAN": 4.99, "PBEsol": 4.9}, {"member": "4.4 Å from the electrode's outer plane at interface 1, in the monoclinic HfO₂, where O161 had three Hf", "note": "The clean oxide has filled states of its own in its gap, 0.5 eV under the Fermi level in r²SCAN.", "HSE06": 6.49, "LAK": 6.67, "r²SCAN": 6.75}, {"member": "7.6 Å from the electrode's outer plane at interface 1, in the monoclinic HfO₂, where O198 had three Hf", "note": "Its charge state is 0 in HSE06, LAK and r²SCAN. The clean oxide has filled states of its own in its gap, 0.5 eV under the Fermi level in r²SCAN.", "HSE06": 6.51, "LAK": 6.71, "r²SCAN": 6.79}, {"member": "8.9 Å from the electrode's outer plane at interface 2, in the monoclinic HfO₂, where O229 had three Hf", "note": "Its charge state is 0 in HSE06, LAK and r²SCAN. The clean oxide has filled states of its own in its gap, 0.5 eV under the Fermi level in r²SCAN.", "HSE06": 6.49, "LAK": 6.67, "r²SCAN": 6.76}, {"member": "6.2 Å from the electrode's outer plane at interface 2, in the monoclinic HfO₂, where O256 had three Hf", "note": "Its charge state is 0 in HSE06, LAK and r²SCAN. The clean oxide has filled states of its own in its gap, 0.5 eV under the Fermi level in r²SCAN.", "HSE06": 6.66, "LAK": 6.87, "r²SCAN": 6.94}, {"member": "4.6 Å from the electrode's outer plane at interface 2, in the monoclinic HfO₂, where O275 had three Hf", "note": "Its charge state is 0 in HSE06, LAK and r²SCAN. The clean oxide has filled states of its own in its gap, 0.5 eV under the Fermi level in r²SCAN.", "HSE06": 6.73, "LAK": 7.01, "r²SCAN": 7.03}, {"member": "1.9 Å from the electrode's outer plane at interface 2, where O308 had two Hf and one Ta", "note": "In r²SCAN N7 has left its site, in the electrode's outer plane at interface 2, for a place 1.8 Å away and 1.5 Å from the electrode's outer plane at interface 2. So the values are of the defect together with that rearrangement. The clean oxide has filled states of its own in its gap, 0.5 eV under the Fermi level in r²SCAN.", "HSE06": 4.32, "LAK": 3.96, "r²SCAN": 4.62, "PBEsol": 5.0}], "agreement": {"margin": 0.05, "all methods": {"on_each_member's_sign": {"agree": 7, "disagree": 0}, "on_each_pair's_order": {"agree": 17, "disagree": 1, "too_close_to_tell": 3}}, "LAK against HSE06": {"on_each_member's_sign": {"agree": 7, "disagree": 0}, "on_each_pair's_order": {"agree": 18, "disagree": 0, "too_close_to_tell": 3}, "mean_difference": 0.111, "mean_absolute_difference_as_percent_of_the_mean_size": 3.6, "mean_absolute_difference_in_changes_between_members_as_percent_of_their_mean_size": 19.8}, "r²SCAN against HSE06": {"on_each_member's_sign": {"agree": 7, "disagree": 0}, "on_each_pair's_order": {"agree": 18, "disagree": 0, "too_close_to_tell": 3}, "mean_difference": 0.273, "mean_absolute_difference_as_percent_of_the_mean_size": 4.6, "mean_absolute_difference_in_changes_between_members_as_percent_of_their_mean_size": 3.0}, "PBEsol against HSE06": {"on_each_member's_sign": {"agree": 2, "disagree": 0}, "on_each_pair's_order": {"agree": 0, "disagree": 1}, "mean_difference": 0.405, "mean_absolute_difference_as_percent_of_the_mean_size": 8.9, "mean_absolute_difference_in_changes_between_members_as_percent_of_their_mean_size": 122.2}}}, {"quantity": "the shift of the electron barrier at the nearer interface, in eV", "methods_and_checks": ["Plane-wave PAW DFT, with waves that fade out about a cutoff of 510 eV and end at 561, a shifted 2×2×1 k-mesh and 0.2 eV of Gaussian smearing, extrapolated to none. The meta-GGA r²SCAN relaxed all the atoms, and so did the screened hybrid HSE06 for a defect that was put over 3.5 Å into the oxide. The other values, with the meta-GGA LAK's and the GGA PBEsol's, are single points on r²SCAN's structures. Each functional's last run had a search for lower electronic states, and a free spin unless a note says otherwise. A hybrid gives the oxide the widest gap of these, and is the least suited to the metal. Against 10 measured barriers for electrons, in stacks with stoichiometric interfaces, HSE06 was 1.34 eV off on average (42% of their size), mostly too low. That failed our check, as it did no better between like cases than predicting no change. Against 8 measured barriers for electrons, in stacks with oxidised interfaces, HSE06 was 0.80 eV off on average (25% of their size), mostly too low. That failed our check, as it did no better between like cases than predicting no change. A defect's shift of the barrier had the measured sign in 9 of 9 cases in HSE06, as a median over sites, though 7 of those medians were under 0.1 eV. No formation energy or size of a shift was checked. The cell is neutral, so any charge on the defect comes from the electrodes, whose Fermi level sets it. Every value is for this cell's 7.5 × 10¹³ defects per cm², with no correction to a lone defect. Inside the oxide that density favours smaller charges, lowers a positive defect's levels and raises a negative one's. No value has vibrations or temperature. The electrode has drawn O outwards, so that the oxide's outer layers are rebuilt and have O vacancies of their own. "], "members": [{"member": "2.0 Å from the electrode's outer plane at interface 1, where O132 had two Hf and one Ta", "note": "In r²SCAN N121 has left its own site and taken the O's, so the values include that move, and the vacancy is no longer at the place given. The clean oxide has filled states of its own in its gap, 0.5 eV under the Fermi level in r²SCAN.", "HSE06": 0.06, "LAK": 0.06, "r²SCAN": 0.06, "PBEsol": 0.05}, {"member": "4.4 Å from the electrode's outer plane at interface 1, in the monoclinic HfO₂, where O161 had three Hf", "note": "The clean oxide has filled states of its own in its gap, 0.5 eV under the Fermi level in r²SCAN.", "HSE06": -0.01, "LAK": -0.01, "r²SCAN": -0.01}, {"member": "1.9 Å from the electrode's outer plane at interface 2, where O308 had two Hf and one Ta", "note": "In r²SCAN N7 has left its site, in the electrode's outer plane at interface 2, for a place 1.8 Å away and 1.5 Å from the electrode's outer plane at interface 2. So the values are of the defect together with that rearrangement. The clean oxide has filled states of its own in its gap, 0.5 eV under the Fermi level in r²SCAN.", "HSE06": -0.08, "LAK": -0.06, "r²SCAN": -0.06, "PBEsol": -0.05}], "agreement": {"margin": 0.02, "all methods": {"on_each_member's_sign": {"agree": 2, "disagree": 0, "too_close_to_tell": 1}, "on_each_pair's_order": {"agree": 3, "disagree": 0}}, "LAK against HSE06": {"on_each_member's_sign": {"agree": 2, "disagree": 0, "too_close_to_tell": 1}, "on_each_pair's_order": {"agree": 3, "disagree": 0}, "mean_difference": 0.00667, "mean_absolute_difference_as_percent_of_the_mean_size": 13.3, "mean_absolute_difference_in_changes_between_members_as_percent_of_their_mean_size": 14.3}, "r²SCAN against HSE06": {"on_each_member's_sign": {"agree": 2, "disagree": 0, "too_close_to_tell": 1}, "on_each_pair's_order": {"agree": 3, "disagree": 0}, "mean_difference": 0.00667, "mean_absolute_difference_as_percent_of_the_mean_size": 13.3, "mean_absolute_difference_in_changes_between_members_as_percent_of_their_mean_size": 14.3}, "PBEsol against HSE06": {"on_each_member's_sign": {"agree": 2, "disagree": 0}, "on_each_pair's_order": {"agree": 1, "disagree": 0}, "mean_difference": 0.01, "mean_absolute_difference_as_percent_of_the_mean_size": 28.6, "mean_absolute_difference_in_changes_between_members_as_percent_of_their_mean_size": 28.6}}}]}